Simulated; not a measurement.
{"material": "amorphous C₄₁Si₃₀H₂₀N₉ at 2.098 g/cm³", "family": "covalent amorphous films", "design": {"base": "C", "second": "H", "second_percent": 20, "third": "Si", "third_percent": 30, "fourth": "N", "fourth_percent": 9, "packing": 81}, "nominal_atomic_percent": {"C": 41.0, "H": 20.0, "N": 9.0, "Si": 30.0}, "method": "One cell of this glass, which learned potentials quenched from the melt and DFT then relaxed. One cell's values scatter about the glass's. Springs hindered gas molecules from forming while it was hot, and where there is Si they also hinder any O from bonding to C or H. The density is an input. So fast a quench leaves far more dangling bonds than a real film has, and the composition may really crystallise or unmix. VASP then calculated the cells in r²SCAN+rVV10 at one k-point, without spin. A cell counts as relaxed if no force is over 0.15 eV/Å. A learned potential proposes how the ions follow a strain or a field, and directions in which it slides are pinned. That can leave one cell's modulus a fifth too high. The moduli are Voigt's averages, an upper bound. Neighbours are counted within 0.4 Å of the sum of their covalent radii but not across four-membered rings, and their means are over the atoms other than hydrogen. The mean bond length averages each kind of bond's median, and leaves out bonds to hydrogen. The formation energy is from the elements' crystals and molecules, whose runs had their own cutoff and k-meshes, with no correction. The electrons' responses are plain r²SCAN's. The spectrum is of independent electrons on a finer mesh, with the empty bands raised by HSE06's shift. The index is at 633 nm, from ε∞ in a finite field, with that spectrum's dispersion. A defect's absorption can pull a cell's index below √ε∞.", "check_against_measurements": {"summary": "Against measurements on deposited films, at their measured densities, this method's mean error, and its root-mean-square error in a change, were: Young's modulus 15% high and 31% (9 cases, and 4 with no value); index 31% high and 76% (10 cases, and 7 with no value); dielectric constant κ 4% low and 23% (13 cases, and 1 with no value). Over amorphous materials of all sorts, they were 1% high and 2% for 50 bond lengths, and 1% high and 13% for 53 coordination numbers. The index did no better than predicting no change. No formation energy or thermal conductivity was compared.", "properties": {"Young's modulus": {"bar": "missed, with an error in a change of 31%, against a bar of 22% and 143% for predicting no change", "least_change_taken_as_resolved": "37%"}, "dielectric constant κ": {"bar": "missed, with an error in a change of 23%, against a bar of 15% and 40% for predicting no change", "least_change_taken_as_resolved": "27%"}, "mean bond length": {"bar": "missed, with an error in a change of 2.7% among films, against a bar of 2% and 22% for predicting no change", "least_change_taken_as_resolved": "4%"}, "mean coordination number": {"bar": "missed, with an error in a change of 13% (15% among films), against a bar of 10% and 69% for predicting no change", "least_change_taken_as_resolved": "17%"}}, "failed": {"refractive index": "an error in a change of 76%, against a bar of 3.5% and 18% for predicting no change"}}, "atoms_in_the_cell": {"C": 48, "H": 24, "N": 10, "Si": 36}, "density_g_per_cm3": 2.098, "youngs_modulus_gpa": 132.324, "mean_coordination": 3.681, "mean_bond_length_angstrom": 1.836, "formation_energy_ev_per_atom": 0.082, "pressure_gpa": -6.085, "bulk_modulus_gpa": 64.054, "shear_modulus_gpa": 57.249, "failures": [], "structure_from_the_learned_potential": {"cubic_cell_side_angstrom": 11.151, "positions_angstrom": {"C": [[5.44, 2.276, 4.222], [10.043, 4.882, 4.688], [3.736, 0.016, 7.351], [3.665, 8.894, 2.184], [6.762, 8.042, 3.198], [8.424, 11.066, 5.842], [7.322, 3.717, 3.208], [9.616, 0.477, 8.542], [1.188, 1.383, 3.776], [2.404, 9.065, 6.206], [5.687, 3.549, 3.295], [9.434, 5.996, 9.179], [4.696, 4.515, 9.463], [8.694, 9.997, 5.06], [6.315, 10.591, 3.617], [7.893, 2.212, 3.586], [9.689, 11.128, 1.929], [6.216, 9.204, 5.921], [0.017, 10.63, 6.093], [9.42, 9.661, 2.398], [2.491, 3.635, 2.233], [10.724, 7.614, 5.544], [5.085, 6.403, 5.23], [2.75, 10.043, 4.998], [10.639, 9.032, 3.155], [7.577, 3.696, 6.211], [11.109, 2.36, 3.518], [9.827, 5.356, 7.823], [10.793, 5.391, 3.429], [7.887, 3.015, 9.157], [6.371, 9.521, 7.24], [0.409, 3.062, 7.686], [1.719, 6.056, 6.946], [5.131, 1.536, 10.024], [6.602, 10.998, 7.554], [4.137, 5.64, 5.394], [7.004, 0.361, 6.047], [5.583, 9.99, 0.653], [4.072, 7.573, 8.479], [6.011, 10.56, 5.168], [1.711, 8.87, 8.731], [3.372, 3.284, 0.875], [2.247, 0.518, 7.239], [1.606, 5.399, 9.595], [10.62, 3.639, 0.683], [10.164, 1.165, 9.607], [10.41, 2.62, 6.763], [9.286, 2.825, 1.029]], "H": [[1.537, 9.168, 9.768], [5.232, 4.458, 3.683], [7.152, 7.206, 2.613], [4.491, 7.764, 9.473], [5.299, 2.183, 7.409], [9.786, 7.032, 9.245], [7.553, 2.153, 8.544], [2.864, 4.627, 2.521], [8.353, 6.012, 9.349], [5.01, 5.509, 9.79], [0.166, 3.056, 0.072], [8.103, 6.303, 0.505], [9.237, 9.091, 1.482], [4.565, 4.571, 8.379], [6.509, 8.786, 8.025], [9.057, 0.07, 1.045], [10.71, 0.019, 1.52], [3.633, 7.887, 1.746], [0.07, 1.398, 9.691], [4.779, 6.992, 7.89], [3.322, 3.796, 7.071], [0.388, 9.425, 2.655], [1.367, 0.7, 2.935], [6.701, 4.204, 6.635]], "N": [[4.053, 1.751, 4.577], [1.739, 7.499, 4.0], [8.701, 5.526, 0.762], [5.847, 1.504, 1.493], [1.736, 3.7, 5.068], [2.483, 2.516, 9.615], [7.944, 6.42, 5.342], [6.408, 3.891, 0.463], [7.691, 0.54, 10.519], [2.816, 0.223, 0.371]], "Si": [[1.207, 10.007, 7.365], [5.588, 9.318, 2.377], [1.752, 2.043, 8.166], [8.114, 4.721, 4.71], [1.421, 7.483, 5.802], [11.147, 7.192, 3.691], [5.194, 3.149, 1.479], [3.827, 10.167, 0.796], [7.898, 4.075, 1.367], [0.449, 3.951, 2.385], [9.618, 6.254, 6.039], [2.643, 8.86, 3.633], [5.101, 0.939, 8.219], [2.27, 6.897, 8.59], [3.374, 1.677, 10.873], [11.064, 3.387, 5.096], [1.449, 0.292, 5.328], [6.095, 0.494, 0.099], [8.806, 1.943, 10.559], [2.679, 4.729, 6.1], [6.086, 3.331, 9.97], [6.394, 1.167, 3.055], [4.199, 0.099, 5.441], [8.913, 3.671, 7.561], [10.081, 5.225, 10.905], [6.561, 7.495, 4.998], [2.577, 2.613, 3.922], [9.501, 1.745, 2.688], [3.428, 9.198, 7.763], [6.997, 2.161, 5.325], [0.56, 4.887, 8.068], [9.948, 0.699, 6.752], [2.925, 4.155, 10.207], [7.952, 11.114, 8.92], [7.881, 9.531, 3.496], [10.374, 9.351, 5.041]]}}, "structure_relaxed_by_dft": {"cubic_cell_side_angstrom": 11.151, "positions_angstrom": {"C": [[5.423, 2.275, 4.241], [10.017, 4.87, 4.693], [3.745, 0.007, 7.368], [3.645, 8.901, 2.156], [6.736, 8.027, 3.19], [8.43, 11.064, 5.833], [7.287, 3.721, 3.23], [9.688, 0.494, 8.551], [1.182, 1.368, 3.753], [2.417, 9.051, 6.198], [5.654, 3.554, 3.318], [9.458, 6.037, 9.175], [4.704, 4.524, 9.454], [8.696, 9.968, 5.07], [6.302, 10.595, 3.612], [7.888, 2.233, 3.611], [9.647, 11.136, 1.953], [6.213, 9.208, 5.931], [0.023, 10.616, 6.076], [9.41, 9.654, 2.39], [2.482, 3.634, 2.215], [10.726, 7.606, 5.521], [5.067, 6.42, 5.232], [2.772, 10.043, 4.994], [10.647, 9.032, 3.122], [7.56, 3.709, 6.234], [11.107, 2.353, 3.521], [9.83, 5.376, 7.816], [10.796, 5.379, 3.404], [7.901, 3.071, 9.181], [6.399, 9.512, 7.247], [0.356, 3.022, 7.735], [1.726, 6.038, 6.929], [5.155, 1.553, 10.029], [6.639, 10.996, 7.558], [4.129, 5.638, 5.379], [7.009, 0.357, 6.038], [5.593, 10.011, 0.646], [4.101, 7.584, 8.499], [6.019, 10.575, 5.177], [1.711, 8.827, 8.703], [3.358, 3.284, 0.86], [2.254, 0.491, 7.243], [1.636, 5.401, 9.575], [10.609, 3.638, 0.666], [10.267, 1.171, 9.635], [10.398, 2.62, 6.775], [9.276, 2.819, 1.051]], "H": [[1.521, 9.101, 9.747], [5.217, 4.466, 3.725], [7.124, 7.168, 2.631], [4.456, 7.779, 9.522], [5.308, 2.199, 7.413], [9.89, 7.047, 9.263], [7.558, 2.219, 8.552], [2.85, 4.627, 2.527], [8.371, 6.131, 9.316], [5.022, 5.515, 9.802], [0.146, 3.054, 0.038], [8.009, 6.265, 0.487], [9.227, 9.097, 1.458], [4.589, 4.596, 8.367], [6.555, 8.762, 8.019], [8.969, 0.097, 1.1], [10.652, 0.046, 1.494], [3.587, 7.904, 1.693], [0.175, 1.146, 9.895], [4.859, 7.022, 7.951], [3.36, 3.793, 7.082], [0.385, 9.431, 2.6], [1.353, 0.68, 2.91], [6.678, 4.228, 6.642]], "N": [[4.037, 1.721, 4.547], [1.743, 7.505, 4.002], [8.636, 5.51, 0.746], [5.851, 1.513, 1.506], [1.744, 3.671, 5.08], [2.504, 2.514, 9.578], [7.933, 6.435, 5.338], [6.392, 3.9, 0.48], [7.724, 0.556, 10.517], [2.808, 0.201, 0.285]], "Si": [[1.198, 9.979, 7.345], [5.575, 9.321, 2.373], [1.746, 2.012, 8.163], [8.106, 4.719, 4.715], [1.419, 7.476, 5.777], [11.144, 7.165, 3.659], [5.174, 3.156, 1.497], [3.837, 10.192, 0.8], [7.871, 4.054, 1.399], [0.432, 3.952, 2.393], [9.619, 6.257, 6.032], [2.662, 8.854, 3.64], [5.106, 0.953, 8.229], [2.299, 6.877, 8.556], [3.381, 1.678, 10.852], [11.068, 3.392, 5.095], [1.454, 0.275, 5.303], [6.12, 0.518, 0.101], [8.852, 1.975, 10.551], [2.698, 4.706, 6.101], [6.089, 3.349, 9.985], [6.4, 1.182, 3.071], [4.206, 0.093, 5.439], [8.903, 3.699, 7.553], [9.974, 5.165, 10.877], [6.551, 7.495, 5.003], [2.575, 2.593, 3.896], [9.49, 1.754, 2.717], [3.441, 9.193, 7.762], [6.975, 2.177, 5.351], [0.558, 4.889, 8.08], [9.96, 0.687, 6.748], [2.933, 4.155, 10.189], [7.983, 0.094, 8.887], [7.864, 9.518, 3.496], [10.391, 9.343, 5.011]]}}, "run_times": ["melt and quenches on learned NEPs in LAMMPS, and an anneal on PET-MAD-S 1.6, 6 runs (117 to 118 atoms): 5,732 to 5,913 s each on 4 vCPUs (AMD EPYC).", "r²SCAN+rVV10 relaxation in VASP, 6 runs (117 to 118 atoms): 422 to 1,799 s each on 16 vCPUs (AMD EPYC, Intel Xeon).", "r²SCAN response to a field in VASP, with no result, 2 runs: 79 to 99 s each on 16 vCPUs (AMD EPYC).", "r²SCAN+rVV10 elastic constants in VASP, 6 runs (117 to 118 atoms): 645 to 2,577 s each on 16 vCPUs (AMD EPYC, Intel Xeon).", "HSE06 levels in VASP, 4 runs (117 atoms): 106 to 1,684 s each on 16 vCPUs (AMD EPYC, Intel Xeon).", "r²SCAN optical spectrum in VASP, 4 runs (117 atoms): 308 to 942 s each on 16 vCPUs (AMD EPYC, Intel Xeon).", "r²SCAN response to a field in VASP, 2 runs (117 atoms): 1,243 to 2,154 s each on 16 vCPUs (AMD EPYC).", "r²SCAN response to a field in VASP (again, by damped steps, as the Born charges had missed their sum rule), 2 runs (117 atoms): 5,593 to 5,683 s each on 16 vCPUs (AMD EPYC).", "r²SCAN+rVV10 force constants in VASP, 2 runs (117 atoms): 502 to 1,058 s each on 16 vCPUs (AMD EPYC, Intel Xeon)."]}